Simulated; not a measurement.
{"formula": "KAgCu2Te2", "space_group": "C2/m", "property": "relaxed structure and formation energy", "method": {"name": "r²SCAN+rVV10", "program": "dft"}, "notes": ["A learned potential took the relaxation's first steps, and DFT finished it. No distortion of lower symmetry was looked for, except any that an order of spins or orbitals brings, so the crystal may be unstable against one.", "The values with spin–orbit coupling rest on a further run, with no atom moved. All the others leave it out.", "The hull is built from a list of measured and predicted phases of these elements, in the same method. Most of those were relaxed by a learned potential and then loosely by DFT, which in a few left the potential's cell as it was.", "In our tests the cohesive energies of 22 transition metals missed by 0.4 eV per atom on average, and a compound carries its elements' errors in proportion.", "A label such as Cu1 counts that element's sites, in the structure's order.", "The formation energy is relative to bcc K, fcc Ag, fcc Cu and trigonal Te.", "Our list of phases has no other structure of this formula, so none was compared.", "r²SCAN+rVV10 puts Cu's and Ag's filled d levels too high, so such a compound's gap is typically 0.6 to 1.1 eV too narrow, and can close."], "caution": "Some of these results are doubtful; see the notes after them.", "values": {"formation_energy_eV_per_atom": -0.403, "energy_above_hull_meV_per_atom": 15, "cohesive_energy_eV_per_atom": 3.3, "band_gap_eV": 0.54, "gap_is_direct": false, "least_direct_gap_eV": 0.57, "density_g_per_cm3": 6.07, "volume_Å3_per_atom": 24.13, "magnetic_order": "none", "formation_energy_with_spin_orbit_eV_per_atom": -0.397, "band_gap_with_spin_orbit_eV": 0.5, "least_direct_gap_with_spin_orbit_eV": 0.5, "dimensions_of_bonding": 3, "is_polar": false, "nearest_neighbours_Å": {"Cu–Cu": 2.54, "Cu–Te": 2.59, "Ag–Cu": 2.68, "K–Te": 3.53}, "neighbours": {"K": "7 Te at 3.53 to 3.68 Å", "Ag": "3 Cu (1 at 2.68 and 2 at 3.09 Å), 4 Te (1 at 2.78, 1 at 2.84 and 2 at 3.11 Å) and 2 Ag at 2.84 Å", "Cu1": "5 Cu (2 at 2.57, 1 at 2.71 and 2 at 3.07 Å), 3 Te (2 at 2.61 and 1 at 2.63 Å) and 2 Ag at 3.09 Å", "Cu2": "5 Cu (1 at 2.54, 2 at 2.57 and 2 at 3.07 Å), 4 Te (1 at 2.59, 2 at 2.74 and 1 at 2.92 Å) and 1 Ag at 2.68 Å [CuTe₄ tetrahedron, uneven bonds, angles 103 to 126°]", "Te1": "3 Cu (1 at 2.63 and 2 at 2.74 Å), 3 Ag (1 at 2.78 and 2 at 3.11 Å) and 3 K (2 at 3.54 and 1 at 3.62 Å)", "Te2": "4 Cu (1 at 2.59, 2 at 2.61 and 1 at 2.92 Å), 1 Ag at 2.84 Å and 4 K (2 at 3.53 and 2 at 3.68 Å)"}, "shortest_distances_of_other_pairs_Å": {"K–Ag": 3.72, "K–Cu": 3.87}, "lowest_mixture_of_other_formulas": [{"formula": "KCu2Te2", "space_group": "I4/mmm", "share_of_atoms": 0.556, "formation_energy_eV_per_atom": -0.491, "structure_is_by_analogy": true}, {"formula": "KAg3Te2", "space_group": "C2/m", "share_of_atoms": 0.333, "formation_energy_eV_per_atom": -0.436, "structure_is_from": "the Materials Project"}, {"formula": "Cu", "share_of_atoms": 0.111}], "energy_above_that_mixture_meV_per_atom": 15}, "structure": {"cell": {"a": 16.891, "b": 4.272, "c": 8.735, "beta": 113.29}, "sites": [["K", "4i", 0.1379, 0, 0.0656], ["Ag", "4i", 0.3099, 0, 0.5579], ["Cu", "4i", 0.0531, 0, 0.4171], ["Cu", "4i", 0.4202, 0, 0.4066], ["Te", "4i", 0.1893, 0, 0.7008], ["Te", "4i", 0.4878, 0, 0.7703]], "relaxed_in": "r²SCAN+rVV10", "before_relaxation": {"source": "a calculated one, made by putting other elements into a structure from the Materials Project or the Crystallography Open Database and relaxing it with the learned potential PET-OMat", "space_group": "C2/m", "cell": {"a": 17.128, "b": 4.327, "c": 8.891, "beta": 112.9}, "sites": [["K", "4i", 0.1382, 0, 0.0641], ["Ag", "4i", 0.3114, 0, 0.5593], ["Cu", "4i", 0.0515, 0, 0.4141], ["Cu", "4i", 0.4204, 0, 0.4029], ["Te", "4i", 0.1876, 0, 0.693], ["Te", "4i", 0.4868, 0, 0.7707]]}}, "notes_on_the_results": {"notes": ["With a gap as narrow as this crystal's, r²SCAN+rVV10 can put the wrong valley lowest, as it does in Ge.", "Through its 4 Te, Ag shares a face with 1 Cu, edges with 2 Ag and 2 Cu, and corners with 2 Ag (Ag–Te–Ag 87°) and 6 Cu. Through its 3 Te, Cu1 shares edges with 2 Ag and 2 Cu, and corners with 1 Ag and 4 Cu (Cu–Te–Cu 72 to 110°). Through its 4 Te, Cu2 shares a face with 1 Ag, edges with 3 Cu, and corners with 5 Ag and 4 Cu (Cu–Te–Cu 72 to 103°). That count leaves out K.", "No moments survive from a start with parallel spins.", "The band gap is indirect, from a point near k = (0.31, 0, −0.3) to Γ. At their nearest, the two edges' k-points lie 0.22 Å⁻¹ apart. The least direct gap lies at Γ. Here k is in the reciprocal axes of the conventional cell."], "on_the_method": {"known_error": "On compounds with a large volume per atom in our tests, it missed measured formation enthalpies by 0.06 eV per atom and volumes by 1.7% on average. Its competing phases and elements may have used any of our builds. Put on one zero, their energies agreed within 0.13 meV per atom in nine of ten, but about one magnetic run in fifty ended in another state."}}, "run_times": {"relaxation_and_ground_state": ["The learned potential PET-MAD, first guess at the structure, which DFT may not use (12 atoms): 11 s on 4 vCPUs (AMD EPYC).", "r²SCAN+rVV10 single point, 2 runs (12 atoms): 15 s (48 k-points) and 28 s (36 k-points, spin-polarised) on 4 vCPUs (Intel Xeon).", "r²SCAN+rVV10 single point, 2 runs (12 atoms): 12 s (144 k-points) and 19 s (192 k-points) on 16 vCPUs (Intel Xeon).", "r²SCAN+rVV10 relaxation (12 atoms, 80 k-points, 6 steps): 18 s on 16 vCPUs (Intel Xeon).", "r²SCAN+rVV10 single point with band energies, 3 runs (12 atoms, 80 k-points): from 5 s (bands at 36 k-points) to 21 s (bands at 158 k-points) on 16 vCPUs, summing to 31 s.", "r²SCAN+rVV10 single point with band energies (12 atoms, 80 k-points, bands at 10 k-points): 24 s on 4 vCPUs (Intel Xeon).", "r²SCAN+rVV10+SOC single point with band energies (12 atoms, 48 k-points, bands at 11 k-points): 29 s on 16 vCPUs (Intel Xeon).", "Together these used 34 vCPU-minutes."]}}